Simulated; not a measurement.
{"formula": "In4SeS3", "space_group": "Pmn2_1", "property": "band gap", "method": {"name": "HSE06, without phonons or spin–orbit coupling, but for the values that name the coupling", "program": "dft", "known_error": "In our tests on 150 semiconductors to which it gave 1 to 4 eV, HSE06 missed the measured gap by 0.3 eV on average, and was up to about 1 eV too narrow in ionic ones."}, "notes": ["Coordinates of k are in the reciprocal axes of the conventional cell."], "structure": {"cell": {"a": 7.869, "b": 9.599, "c": 6.394}, "sites": [["In", "2a", 0, 0.1213, 0], ["In", "2a", 0, 0.8678, 0.4901], ["In", "4b", 0.2257, 0.3443, 0.4647], ["Se", "2a", 0, 0.8606, 0.8985], ["S", "2a", 0, 0.1163, 0.3907], ["S", "4b", 0.2444, 0.2649, 0.8923]], "relaxed_in": "r²SCAN+rVV10", "starting_structure": "a calculated one from the Alexandria database"}, "values": {"band_gap_eV": 1.49, "gap_type": "indirect", "valence_top_at": "zone-boundary point k = (0, 0, 0.5)", "conduction_bottom_at": "zone-boundary point k = (0, 0.5, 0)", "least_direct_gap_eV": 1.68, "least_direct_gap_at": "zone-boundary point k = (0, 0.5, 0)", "band_gap_with_spin_orbit_eV": 1.49}, "ground_state": {"method": "r²SCAN+rVV10", "program": "dft", "energy_above_hull_meV_per_atom": 143, "band_gap_eV": 1.06, "magnetic_order": "none"}, "notes_on_the_results": {"notes": ["Spin–orbit coupling doesn't change the gap in r²SCAN on this structure, and so is taken not to change HSE06's."]}, "run_times": {"this_property": ["HSE06 single point with band energies (16 atoms, 54 k-points, bands at 4 k-points): 4.8 min on 32 vCPUs (AMD EPYC).", "r²SCAN single point, 2 runs (16 atoms): 8 s (24 k-points) and 19 s (80 k-points) on 4 vCPUs (AMD EPYC).", "r²SCAN single point with band energies (16 atoms, 24 k-points, bands at 57 k-points): 23 s on 16 vCPUs (AMD EPYC).", "r²SCAN single point with band energies (16 atoms, 24 k-points, bands at 20 k-points): 22 s on 4 vCPUs (AMD EPYC).", "r²SCAN+SOC single point with band energies (16 atoms, 24 k-points, with a search for the band edges): 16 min on 16 vCPUs (Intel Xeon).", "Together these used 6.9 vCPU-hours.", "Of these, the runs added for a study of the band edges with spin–orbit coupling used 4.4 vCPU-hours."]}}